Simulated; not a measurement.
{"formula": "Fe3O4", "space_group": "Fd-3m", "property": "the optical frequencies, with the atoms that move in each", "method": {"name": "lattice dynamics at Γ, starting from the crystal as relaxed in rev-vdW-DF2", "program": "VASP 6.6.1", "run_in": "rev-vdW-DF2", "as_run": ["VASP calculated the vibrations at Γ from displacements in rev-vdW-DF2, for the relaxed crystal, in its magnetic order."], "in_general": "The harmonic frequencies at the zone centre of the primitive cell are calculated in the ground state's own method and magnetic order, for a metal or an insulator. They leave out the longitudinal shift, anharmonicity and the rest of the zone, so they can't show that a crystal is stable. Against 15 or more crystals' measurements, r²SCAN's and HSE06's highest frequency was typically 2 or 3% off, more if soft. Our DFT code gives the force constants, or VASP the forces on displaced atoms, from which our own scripts take them. The scripts impose the crystal's symmetry and the acoustic sum rule, and find the modes.", "caveats": ["The ground state's runs didn't search the filling of the open d or f shell, so a state of lower energy, perhaps with a gap, may have been missed."]}, "notes": ["VASP calculated the vibrations at Γ from displacements in rev-vdW-DF2, for the relaxed crystal, in its magnetic order."], "structure": {"origin_choice": 2, "cell": {"a": 8.33}, "sites": [["Fe", "8a", 0.125, 0.125, 0.125], ["Fe", "16d", 0.5, 0.5, 0.5], ["O", "32e", 0.2545, 0.2545, 0.2545]], "relaxed_in": "rev-vdW-DF2", "starting_structure": "a measured one from the Crystallography Open Database"}, "values": {"lowest_optical_vibration_at_Γ_in_cm⁻¹": 138, "highest_vibration_at_Γ_without_the_longitudinal_shift_in_cm⁻¹": 613}, "notes_on_the_results": {"notes": ["Optical vibrations at Γ in cm⁻¹, each with the element that has the largest share of its kinetic energy: 138 (×3, 91% Fe), 161 (×3, 87% Fe), 179 (×2, 99% Fe), 200 (×3, 79% Fe), 270 (×2, 100% O), 273 (×3, 100% O), 290 (97% Fe), 324 (×3, 73% O), 328 (×3, 100% Fe), 353 (×3, 91% O), 405 (×3, 91% O), 425 (×2, 99% O), 539 (×3, 87% O), 553 (×3, 86% O), 602 (100% O), 613 (97% O).", "Each element's frequency in cm⁻¹, if one of its atoms moved in every primitive cell, all in step, with the other atoms held, as a root mean square over sites and directions: Fe 247 and O 412. The root mean square of all the frequencies at Γ, with the three acoustic ones as zero, is 351 cm⁻¹."]}, "run_times": {"this_calculation": ["VASP, rev-vdW-DF2 forces in one displaced cell for Γ phonons, 4 runs (14 atoms, 9×9×9 k-mesh, spin-polarised): 13 to 23 min each on 16 vCPUs (AMD EPYC), summing to 77 min."]}}